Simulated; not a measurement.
{"material": "La(001) on Mo₂B(101) (CuAl₂ structure)", "family": "metal films on borides", "design": {"metal": "La(001)", "substrate": "Mo2B(101)"}, "interface": "La(001) on Mo₂B(101) (CuAl₂ structure)", "metal_structure": "fcc", "model": "A clean film on a clean face, at 0 K. It is strained to a common cell with at least six of its atoms to a layer, and never to a smaller one or a multiple of that, even where the two lattices match, so it usually meets the face at many different sites. The work of adhesion is the work to part them, or twice the metal's surface energy if that is less. The contact angle follows from it by the Young–Dupré equation.", "method": "r²SCAN+rVV10 with PAW at 450 eV, in the DFT code. The learned potential PET-MAD searched for the face's reconstruction and the film's placing, and DFT relaxed the lowest that it found, with the ceramic's lower half held and the film's outer layers rigid. There is no dipole correction. Each material's crystal and surface energy, and an insulator's band edges, were calculated once beforehand, and aren't among this design's timed runs.", "check_against_measurements": {"summary": "The work of adhesion was compared with published wetting, mostly read at second hand (Samsonov 1973, Passerone 2006 and 2007, and others). Nearly all is of liquid drops, whose works were divided by 0.78, the median ratio of the liquids' measured tensions to the calculated surface energies. On 18 pairs, changes were 1.21 J/m² off, against 1.36 for predicting none. All 18 were calculated to wet fully, though 13 were measured at over 90°, perhaps on oxidised faces. Each value is then twice the metal's surface energy, whatever the substrate. With one disputed pair, Cu on TiB₂, the method is no better than predicting no change. The height is unchecked. Those pairs are all on TiB₂, ZrB₂ and HfB₂, so the other borides are unchecked, as are films of Sb, Bi and compounds.", "properties": {"work of adhesion": {"bar": "missed, with an error in a change of 1.21 J/m² where at most 0.45 was allowed, and 55% of signs right where 80% were needed", "least_change_taken_as_resolved": "1.3 J/m²"}}}, "caution": "Some of these results are doubtful; see the notes after them.", "work_of_adhesion_J_per_m2": 1.68, "work_to_part_J_per_m2": 3.42, "work_to_part_before_sides_relax_J_per_m2": 3.73, "work_to_part_by_PET_MAD_J_per_m2": 2.73, "given_back_as_sides_relax_J_per_m2": {"film": 0.2, "ceramic": 0.11}, "contact_angle_degrees": 0, "metal_surface_energy_J_per_m2": 0.84, "ceramic_surface_energy_mean_of_both_faces_J_per_m2": 3.54, "first_layer_above_highest_ceramic_atom_angstrom": 1.96, "first_layer_to_nearest_ceramic_atom": {"La–Mo": {"least_angstrom": 2.72, "mean_angstrom": 2.91, "film_atoms": 6, "film_atoms_near_the_least": 4, "near_means_within_angstrom": 0.35}, "La–B": {"least_angstrom": 2.65, "mean_angstrom": 2.88, "film_atoms": 6, "film_atoms_near_the_least": 4, "near_means_within_angstrom": 0.35}}, "in_the_top_angstrom_of_a_cell_of_the_bare_face": "2 Mo and 1 B", "area_angstrom2": 80.6, "film_principal_strains": [-0.0032, -0.0154], "angle_as_laid_between_film_shortest_in_plane_bond_and_face_shortest_repeat_degrees": 37.2, "k_mesh": [4, 3, 1], "crystals": ["Mo₂B is indexed in I4/mcm, with a = 5.530 Å, c = 4.740 Å, as DFT relaxed it. It started from the Crystallography Open Database's entry 1511240, which PET-MAD relaxed first."], "structure_relaxed_by_PET_MAD": {"cell_angstrom": [[-5.801, 4.404, 0.0], [-6.688, -8.809, 0.0], [0.0, 0.0, 30.762]], "elements": ["Mo", "Mo", "Mo", "Mo", "B", "B", "B", "B", "Mo", "Mo", "Mo", "Mo", "Mo", "Mo", "Mo", "Mo", "B", "B", "B", "B", "Mo", "Mo", "Mo", "Mo", "Mo", "Mo", "Mo", "Mo", "B", "B", "B", "B", "Mo", "Mo", "Mo", "Mo", "Mo", "Mo", "Mo", "Mo", "B", "B", "B", "B", "Mo", "Mo", "Mo", "Mo", "Mo", "Mo", "Mo", "Mo", "B", "B", "B", "B", "Mo", "Mo", "Mo", "Mo", "Mo", "Mo", "Mo", "Mo", "B", "B", "B", "B", "Mo", "Mo", "Mo", "Mo", "La", "La", "La", "La", "La", "La", "La", "La", "La", "La", "La", "La", "La", "La", "La", "La", "La", "La", "La", "La", "La", "La", "La", "La"], "positions_angstrom": [[-7.593, 0.114, 5.5], [-3.021, 0.114, 5.5], [-10.937, -4.291, 5.5], [-6.365, -4.291, 5.5], [-6.581, -1.965, 5.777], [-2.009, -1.965, 5.777], [-3.237, 2.44, 5.777], [-5.353, -6.369, 5.777], [-4.194, -2.59, 5.97], [-5.422, 1.814, 5.97], [-7.538, -6.995, 5.97], [-8.766, -2.59, 5.97], [-5.339, -0.532, 7.101], [-0.766, -0.532, 7.101], [-8.683, -4.936, 7.101], [-4.111, -4.936, 7.101], [-7.573, -1.204, 7.365], [-3.001, -1.204, 7.365], [-4.229, 3.2, 7.365], [-6.345, -5.609, 7.365], [-6.491, -3.22, 7.744], [-7.719, 1.185, 7.744], [-3.147, 1.185, 7.744], [-11.064, -3.22, 7.744], [-4.213, -2.554, 8.937], [-5.441, 1.85, 8.937], [-7.557, -6.959, 8.937], [-8.786, -2.554, 8.937], [-8.872, -0.208, 9.232], [-4.299, -0.208, 9.232], [-5.528, 4.197, 9.232], [-7.643, -4.612, 9.232], [-6.585, -0.766, 9.521], [-2.013, -0.766, 9.521], [-9.93, -5.171, 9.521], [-5.357, -5.171, 9.521], [-6.542, -3.102, 10.76], [-7.762, 1.302, 10.786], [-3.2, 1.29, 10.789], [-11.123, -3.114, 10.752], [-4.194, -3.72, 10.929], [-5.429, 0.682, 10.947], [-0.872, 0.674, 10.946], [-8.787, -3.73, 10.936], [-4.362, -1.358, 11.362], [-5.597, 3.04, 11.369], [-7.708, -5.766, 11.36], [-8.922, -1.354, 11.34], [-6.67, -0.605, 12.5], [-2.116, -0.631, 12.533], [-10.03, -5.046, 12.52], [-5.442, -5.012, 12.47], [-5.611, -2.635, 12.975], [-6.839, 1.774, 13.038], [-8.973, -7.058, 12.987], [-10.197, -2.64, 12.901], [-7.871, -3.311, 13.103], [-3.293, -3.325, 13.136], [-4.527, 1.053, 13.173], [-6.636, -7.757, 13.119], [-4.406, -1.27, 14.47], [-5.617, 3.202, 14.452], [-7.743, -5.63, 14.354], [-8.986, -1.266, 14.37], [-6.601, -1.895, 14.365], [-2.059, -1.911, 14.499], [-9.976, -6.307, 14.512], [-5.378, -6.298, 14.317], [-5.662, -4.003, 14.875], [-6.808, 0.424, 14.936], [-2.163, 0.495, 14.871], [-10.149, -3.916, 14.81], [-9.413, 0.786, 16.704], [-7.576, 3.328, 17.17], [-11.636, -2.726, 16.814], [-13.143, 1.923, 16.844], [-10.675, 5.3, 16.728], [-14.769, -1.334, 17.142], [-11.714, -0.155, 19.662], [-9.956, 3.007, 19.868], [-7.58, 6.067, 19.944], [-9.292, -3.043, 19.965], [-7.59, 0.258, 19.666], [-5.049, 3.08, 19.911], [-9.646, 0.097, 22.647], [-7.416, 3.034, 22.647], [-11.875, -2.839, 22.647], [-12.546, 2.3, 22.647], [-10.316, 5.236, 22.647], [-14.775, -0.637, 22.647], [-12.21, -0.27, 25.262], [-9.981, 2.667, 25.262], [-7.752, 5.603, 25.262], [-9.31, -2.472, 25.262], [-7.081, 0.464, 25.262], [-4.851, 3.401, 25.262]]}, "structure_relaxed_by_DFT": {"cell_angstrom": [[-5.801, 4.404, 0.0], [-6.688, -8.809, 0.0], [0.0, 0.0, 30.762]], "elements": ["Mo", "Mo", "Mo", "Mo", "B", "B", "B", "B", "Mo", "Mo", "Mo", "Mo", "Mo", "Mo", "Mo", "Mo", "B", "B", "B", "B", "Mo", "Mo", "Mo", "Mo", "Mo", "Mo", "Mo", "Mo", "B", "B", "B", "B", "Mo", "Mo", "Mo", "Mo", "Mo", "Mo", "Mo", "Mo", "B", "B", "B", "B", "Mo", "Mo", "Mo", "Mo", "Mo", "Mo", "Mo", "Mo", "B", "B", "B", "B", "Mo", "Mo", "Mo", "Mo", "Mo", "Mo", "Mo", "Mo", "B", "B", "B", "B", "Mo", "Mo", "Mo", "Mo", "La", "La", "La", "La", "La", "La", "La", "La", "La", "La", "La", "La", "La", "La", "La", "La", "La", "La", "La", "La", "La", "La", "La", "La"], "positions_angstrom": [[-7.593, 0.114, 5.5], [-3.021, 0.114, 5.5], [-10.937, -4.291, 5.5], [-6.365, -4.291, 5.5], [-6.581, -1.965, 5.777], [-2.009, -1.965, 5.777], [-3.237, 2.44, 5.777], [-5.353, -6.369, 5.777], [-4.194, -2.59, 5.97], [-5.422, 1.814, 5.97], [-7.538, -6.995, 5.97], [-8.766, -2.59, 5.97], [-5.339, -0.532, 7.101], [-0.766, -0.532, 7.101], [-8.683, -4.936, 7.101], [-4.111, -4.936, 7.101], [-7.573, -1.204, 7.365], [-3.001, -1.204, 7.365], [-4.229, 3.2, 7.365], [-6.345, -5.609, 7.365], [-6.491, -3.22, 7.744], [-7.719, 1.185, 7.744], [-3.147, 1.185, 7.744], [-11.064, -3.22, 7.744], [-4.213, -2.554, 8.937], [-5.441, 1.85, 8.937], [-7.557, -6.959, 8.937], [-8.786, -2.554, 8.937], [-8.872, -0.208, 9.232], [-4.299, -0.208, 9.232], [-5.528, 4.197, 9.232], [-7.643, -4.612, 9.232], [-6.585, -0.766, 9.521], [-2.013, -0.766, 9.521], [-9.93, -5.171, 9.521], [-5.357, -5.171, 9.521], [-6.535, -3.12, 10.772], [-7.757, 1.285, 10.793], [-3.193, 1.274, 10.788], [-11.113, -3.128, 10.762], [-4.184, -3.733, 10.92], [-5.415, 0.669, 10.929], [-0.858, 0.664, 10.941], [-8.778, -3.736, 10.941], [-4.362, -1.375, 11.344], [-5.594, 3.028, 11.349], [-7.706, -5.777, 11.33], [-8.93, -1.368, 11.33], [-6.65, -0.652, 12.496], [-2.088, -0.683, 12.513], [-10.006, -5.097, 12.508], [-5.434, -5.06, 12.469], [-5.609, -2.674, 12.979], [-6.833, 1.716, 13.029], [-8.947, -7.107, 12.965], [-10.187, -2.679, 12.906], [-7.869, -3.34, 13.12], [-3.303, -3.344, 13.13], [-4.51, 1.02, 13.156], [-6.62, -7.787, 13.132], [-4.385, -1.266, 14.44], [-5.593, 3.155, 14.404], [-7.724, -5.664, 14.312], [-8.969, -1.251, 14.329], [-6.607, -1.905, 14.375], [-2.068, -1.926, 14.484], [-9.964, -6.336, 14.5], [-5.368, -6.32, 14.345], [-5.683, -4.041, 14.854], [-6.905, 0.4, 14.928], [-2.201, 0.462, 14.856], [-10.154, -3.97, 14.78], [-9.562, 0.837, 16.722], [-7.411, 3.278, 17.138], [-11.717, -2.599, 16.845], [-13.226, 1.983, 16.852], [-10.641, 5.321, 16.716], [-14.858, -1.306, 17.08], [-12.137, -0.163, 19.921], [-9.911, 2.742, 19.911], [-7.722, 5.715, 20.008], [-9.377, -2.51, 20.031], [-7.264, 0.371, 19.685], [-4.958, 3.424, 19.938], [-9.674, 0.13, 22.372], [-7.444, 3.066, 22.372], [-11.903, -2.807, 22.372], [-12.574, 2.332, 22.372], [-10.345, 5.268, 22.372], [-14.804, -0.604, 22.372], [-12.239, -0.237, 24.987], [-10.01, 2.699, 24.987], [-7.78, 5.635, 24.987], [-9.338, -2.44, 24.987], [-7.109, 0.497, 24.987], [-4.88, 3.433, 24.987]]}, "work_of_adhesion_is_capped": "The calculated work to part is larger than the metal's own work of cohesion, so the work of adhesion is the latter. The work to part is the interface's, and a margin of under about 0.1 J/m² doesn't settle which would break first.", "notes_on_the_results": {"warnings": ["The first layer's atoms have moved sideways against one another by 0.5 Å in rms, so that layer has turned or rearranged under the rest of the film, and the results are for that structure. In PET-MAD this placing takes 2.73 J/m² to part, against a median of 2.73 for all 16."]}, "run_times": ["search of a film's placings with PET-MAD (96 atoms): 88 s on 16 vCPUs (AMD EPYC).", "r²SCAN+rVV10 relaxation of a slab, 5 runs (24 to 96 atoms): 95 to 792 s each on 16 vCPUs (AMD EPYC, Intel Xeon)."]}